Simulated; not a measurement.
{"formula": "ZnTiAs2O6", "space_group": "Cm", "property": "band gap under pressure", "method": {"name": "r²SCAN, from cells of slightly less and more volume with the shape and atoms relaxed, at 0 K", "program": "dft", "known_error": "In our tests of r²SCAN on nine mostly stiff crystals without moments, the gap's dE/d ln V was on average 1.0 eV from the measured one and its dE/dP 7 meV per GPa, though a soft crystal's error per GPa can be many times that."}, "notes": ["The remaining notes are on the crystal's structure and ground state.", "In a wide-gap oxide of Ti, V, Nb, Ta, Mo or W, the gap in r²SCAN is typically 0 to 15% below the measured edge of absorption, by our tests."], "caution": "Some of these results are doubtful; see the notes after them.", "structure": {"cell": {"a": 9.525, "b": 5.705, "c": 6.402, "beta": 128.25}, "sites": [["Zn", "2a", 0, 0, 0], ["Ti", "2a", 0.4969, 0, 0.5647], ["As", "2a", 0.1756, 0, 0.5988], ["As", "2a", 0.6842, 0, 0.0921], ["O", "2a", 0.2411, 0, 0.385], ["O", "2a", 0.7604, 0, 0.8926], ["O", "4b", 0.0221, 0.2413, 0.4169], ["O", "4b", 0.0245, 0.2829, 0.8618]], "relaxed_in": "r²SCAN", "starting_structure": "a calculated one from the Alexandria database"}, "values": {"gap_slope_with_pressure_meV_per_GPa": 35.0, "gap_slope_with_log_volume_eV": -1.94, "least_direct_gap_slope_with_log_volume_eV": -0.78, "hydrostatic_bulk_modulus_GPa": 55.4}, "ground_state": {"method": "r²SCAN", "program": "dft", "energy_above_hull_meV_per_atom": 76, "band_gap_eV": 3.13, "magnetic_order": "none"}, "notes_on_the_results": {"notes": ["With 2% less and more volume (steps of 0.02 in ln V), and the shape and atoms relaxed, the pressure changes by +1.13 and −1.08 GPa, which is a bulk modulus of 55.4 GPa. Each 1% of volume changes a by 0.21%, b by 0.09% and c by 0.97%, and the angles too.", "The r²SCAN gap changes by +35 meV when squeezed and by −42 meV when stretched, so dE/d ln V is −1.94 eV and dE/dP is 35.0 meV per GPa.", "The least direct gap changes by +12 meV when squeezed and by −19 meV when stretched, so its dE/d ln V is −0.78 eV and its dE/dP is 14.0 meV per GPa. The two sides differ, so that slope is rough.", "A slope of under 1 eV in the volume is within the method's error, so even its sign is unsure.", "The remaining notes are on the crystal's structure and ground state.", "The crystal's relaxation began in space group P1 with 10 atoms in the primitive cell, and ended within 0.03 Å of the higher symmetry of space group Cm."]}, "run_times": {"this_property": ["r²SCAN relaxation in a fixed cell, 9 runs (10 atoms, 7×7×7 k-mesh): from 14 s (1 step) to 39 s (6 steps) on 16 vCPUs (AMD EPYC), summing to 4.3 min.", "r²SCAN single point with band energies, 2 runs (10 atoms, 4×4×4 k-mesh, bands at 129 k-points): 26 to 28 s each on 4 vCPUs (AMD EPYC).", "r²SCAN single point with band energies (10 atoms, 4×4×4 k-mesh, bands at 129 k-points): 9 s on 16 vCPUs (AMD EPYC).", "Together these used 75 vCPU-minutes."]}}